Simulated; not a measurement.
{"formula": "LaPtBi", "space_group": "P6_3mc", "property": "optical response and colour of a metal", "method": {"name": "r²SCAN+rVV10", "program": "dft", "known_error": "In our tests on 21 metals, its reflectance near 633 nm missed the measured one by 4 percentage points in the median, but by 19 to 28 in copper, TiN and AuAl₂, and in an earlier test by 38 in VN."}, "notes": ["The spectrum is that of independent particles, without local fields or spin–orbit coupling. The free electrons' damping isn't calculated, but taken as 0.1 eV. The transitions between bands are smeared by 0.1 eV, and their lifetimes, which would smooth peaks and dips, are left out.", "A reflectance is a flat surface's at normal incidence, and the colour is that of its mirror reflection in daylight. They and ε are means over polarisations. The film is free-standing and has that mean ε, and the sunlight is AM1.5G. The sphere is far smaller than the wavelength, and a value for a range is a mean over photon energy.", "r²SCAN+rVV10 misplaces the f levels of La, so the transitions from or to them are unreliable."], "caution": "Some of these results are doubtful; see the notes after them.", "structure": {"cell": {"a": 4.702, "c": 8.171}, "sites": [["La", "2a", 0, 0, 0], ["Pt", "2b", "1/3", "2/3", 0.1926], ["Bi", "2b", "1/3", "2/3", 0.7636]], "relaxed_in": "r²SCAN+rVV10", "starting_structure": "a calculated one from the Alexandria database"}, "values": {"unscreened_plasma_energy_of_free_electrons_eV": null, "polarisation_of_plasmon_and_onset": "none, as they are those of the mean ε", "lowest_plasmon_eV": null, "interband_onset_eV": null, "reflectance_percent": {"450 nm": 42, "550 nm": 52, "633 nm": 57, "650 nm": 57}, "permittivity_at_633_nm": {"ε1": 4.5, "ε2": 28}, "interband_ε2": {"0.5 eV": 13, "0.75 eV": 13, "1 eV": 18, "1.25 eV": 25, "1.5 eV": 26, "2 eV": 27, "3 eV": 14, "5 eV": 12}, "colour_CIELAB": {"L*": 78, "a*": 1, "b*": 10, "C*": 10}, "sunlight_absorbed_by_an_opaque_piece_percent": 49, "daylight_through_a_10_nm_film_percent": 23, "width_of_hyperbolic_range_eV": 0.0, "absorption_of_a_small_sphere_in_water_um2_per_um3": {"400 to 700 nm": 14, "700 to 1350 nm": 2.9}, "mean_interband_ε2_from_800_to_2500_nm": 19}, "ground_state": {"method": "r²SCAN+rVV10", "program": "dft", "energy_above_hull_meV_per_atom": 68, "magnetic_order": "none"}, "notes_on_the_results": {"notes": ["In this method it is a semimetal, whose few free carriers depend on how the Fermi level is smeared. Their plasma energy comes out about 0.9 eV (1.0 across c and 0.6 along c), which is too rough to count as a value, and the plasmon gets none either.", "Up to 8 eV, the mean ε₂ of the transitions between bands has local peaks of 29 at 1.8 eV and 12 at 5.0 eV. It is already over 1 at 0.3 eV, the lowest energy that is looked at, so no onset is given.", "At 633 nm, by axis, ε is 8.4 + 29i across c and −3.4 + 27i along c. Depending on the polarisation, it reflects 56% across c and 60% along c, a contrast of 5 points by the unrounded values.", "The absorption of a small sphere of it in water has no strong, clear peak between 0.5 and 5 eV, but rises to 41 μm² per μm³ by 5 eV. The sphere's plasmon needs ε₁ near −3.5 and a small ε₂.", "From 1.89 eV to 2.63 eV, ε₁ is negative for one polarisation and positive for another, and that is the widest of several such stretches. But to count as hyperbolic it has to be larger in size than ε₂ in both, and no such range is 0.05 eV wide. Within that stretch it comes nearest at 2.52 eV, where ε is 4.2 + 14i across c and −2.7 + 9.4i along c.", "The remaining notes are on the crystal's structure and ground state.", "The crystal lies 68 meV per atom above another structure of this formula, one from the Materials Project in space group F-43m.", "Spin–orbit coupling takes the ground state's density of states at the Fermi level from 0.11 to 0.00 per eV per atom."]}, "run_times": {"this_property": ["r²SCAN+rVV10 single point with independent-particle optics (6 atoms, 486 k-points, 123 bands, k·p interpolation between the k-points): 1.7 min on 4 vCPUs (Intel Xeon)."]}}